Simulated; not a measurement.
{"formula": "YPt2In7", "space_group": "I4/mmm", "property": "Bader charges", "method": {"name": "r²SCAN, with Bader's analysis of the density", "program": "our DFT code", "known_error": "In our tests on over 100 crystals, our DFT code's and VASP's mean charges of an element differed by 0.01 e in the median, and by about 0.3 e at most, in perchlorates, where our DFT code's match a calculation with all the electrons."}, "notes": ["Sites are numbered by element in the order of the structure's list, and are given only where an element's atoms differ by 0.05 e or more.", "A Bader charge is not an oxidation state: in a salt it's usually smaller, and in an alloy it also counts how the atoms share the space.", "Our own script averages the atoms' charges, and gives any maximum of the density on a bond between two like atoms of a non-metal or metalloid to those atoms.", "Electrons between the atoms, as in an electride, count as an atom's unless the density has a maximum there.", "The values leave out spin–orbit coupling."], "structure": {"cell": {"a": 4.492, "c": 23.023}, "sites": [["Y", "2a", 0, 0, 0], ["Pt", "4e", 0, 0, 0.3189], ["In", "2b", 0, 0, 0.5], ["In", "4d", 0, 0.5, 0.25], ["In", "8g", 0, 0.5, 0.1082]], "relaxed_in": "r²SCAN", "starting_structure": "a calculated one from the Alexandria database"}, "values": {"mean_charges_e": {"Y": 1.46, "Pt": -1.3, "In": 0.16}, "charges_of_unlike_sites_e": {"In1": -0.52, "In2": 0.7, "In3": 0.06}, "mean_basin_volumes_Å3": {"Y": 17.6, "Pt": 25.4, "In": 23.4}}, "ground_state": {"method": "r²SCAN", "program": "our DFT code", "energy_above_hull_meV_per_atom": 59, "magnetic_order": "none"}, "notes_on_the_results": {"notes": ["The remaining notes are on the crystal's structure and ground state.", "The crystal lies 59 meV per atom above another structure of this formula, one built by analogy with a form of CePt₂In₇, in space group I4/mmm too but with its atoms arranged differently."]}, "run_times": {"this_property": ["Our DFT code, r²SCAN single point with Bader charges (10 atoms, 512 k-points): 31 s on 4 vCPUs (AMD EPYC)."]}}